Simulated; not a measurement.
{"formula": "Ba2GeBi5", "space_group": "I4mm", "property": "electric field gradients and quadrupole couplings", "method": {"name": "r²SCAN+rVV10", "program": "dft", "known_error": "In our tests on 74 crystals, 83 quadrupole couplings of various elements lay typically 10% from the measured ones, and within 25% four times in five, though small ones can be far off."}, "notes": ["Spin–orbit coupling is left out, which can move the gradients at and beside Bi. In our tests it moved some heavy elements' by next to nothing, and Bi's in Bi₂Se₃ by over half."], "caution": "Some of these results are doubtful; see the notes after them.", "structure": {"cell": {"a": 7.312, "c": 10.508}, "sites": [["Ba", "4b", 0, 0.5, 0], ["Ge", "2a", 0, 0, 0.1295], ["Bi", "2a", 0, 0, 0.4027], ["Bi", "8c", 0.2225, 0.2225, 0.7487]], "relaxed_in": "r²SCAN+rVV10", "starting_structure": "a calculated one from the Alexandria database"}, "values": {"sites": null}, "ground_state": {"method": "r²SCAN+rVV10", "program": "dft", "energy_above_hull_meV_per_atom": 136, "magnetic_order": "none"}, "notes_on_the_results": {"notes": ["The gradients are for atoms at rest. Vzz is the tensor's principal value of largest size, in 10²¹ V/m², and η its asymmetry. C_Q is the size of eQVzz/h, for ²⁰⁹Bi, which has spin 9/2 and Q = −422 mb (arXiv:2503.19488). A site's number counts its element's sites in the structure's order. None is given as a value, since a gradient at Bi didn't settle.", "The gradient at Bi1 didn't settle, since its Vzz of about −0.89 changes by 0.31 on a coarser mesh of k-points.", "At Bi2, Vzz = +66.3 at 29° to its shortest bond (to Ge) and η = 0.83, so ²⁰⁹Bi has C_Q = 676 MHz and its highest NQR line at 106 MHz.", "By Löwdin's projections, Bi2's p orbital along the axis of Vzz holds 0.90 electrons, and the two across it 1.19 each on average. These counts move charge from anions to cations, so they compare only between sites with like neighbours, and to about 0.03 electron. In our tests such counts followed large changes of a gradient, but not always those of about 10%.", "Vzz at other sites: Ba −2.99, Ge −5.86.", "At another element's site that isn't called unsure, a coarser mesh of k-points may change the gradient by up to a quarter, or by 0.04 × 10²¹ V/m² where it is small.", "The remaining notes are on the crystal's structure and ground state.", "Spin–orbit coupling takes the ground state's density of states at the Fermi level from 0.65 to 0.46 per eV per atom. So large a change may come from a sharp peak, and is then unreliable."]}, "run_times": {"this_property": ["r²SCAN+rVV10 single point with electric field gradients, 2 runs (8 atoms, 800 eV cutoff): 54 s (9×9×9 k-mesh) and 86 s (11×11×11 k-mesh) on 16 vCPUs (AMD EPYC).", "r²SCAN+rVV10 single point (8 atoms, 7×7×7 k-mesh): 52 s on 4 vCPUs (AMD EPYC).", "Together these used 41 vCPU-minutes."]}}